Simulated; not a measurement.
{"material": "amorphous SiO₂/largely crystalline HfO₂ with an oxide layer of 75% Y and 25% Ta", "family": "dipole layers between amorphous silica and largely crystalline hafnia", "design": {"dopant": "Y", "codopant": "Ta", "share": 25}, "added_cations_1e14_per_cm2": {"Ta": 1.81, "Y": 5.44}, "method": "Learned potentials made this structure. NEP89 quenched the two films, and PET-MAD relaxed them, and then, with every mass set to 25 u, melted the middle of the stack at 5000 K, held it at 3200 K for 4.5 ps, cooled it to 1400 K in 9 ps and then to 100 K, and relaxed it. r²SCAN at 500 eV (PAW, Γ point, dipole correction) then relaxed it for up to 12 steps, towards 0.12 eV/Å. Atoms tagged 0 stayed where the potentials put them, and those tagged 2 moved as one body. The undoped stacks' and crystalline oxides' values were calculated beforehand in the DFT code, with the same PAW files. A threshold shift is the vacuum step of a blank, which is the same stack with a layer of HfO₂, less this stack's.", "check_against_measurements": "This method missed its check: for six elements, differences between mean shifts were 0.32 V off, where 0.25 was allowed and predicting no change gives 0.44. That supports a large change's direction, and not its size. The other quantities are unchecked. Measured with Y alone, in other stacks: −0.14 V for 0.1 nm of its oxide, and −0.22 V for 0.7 nm (Zheng et al., IEEE Transactions on Electron Devices, 2022).", "limits": "There is no silicon channel, gate metal or fixed charge, and the layer was put at the interface by hand. The potentials have no explicit long-range electrostatics. PET-MAD's energies favour large dipoles more than r²SCAN's do, so it probably exaggerates differences between layers. The slab's free faces can set its gap. The melt's height is fixed by an assumed volume for each oxide, which the added thickness mostly repeats.", "note": "This is one small glass. Its step scatters from glass to glass by 0.6 to 1.2 V, depending on the layer, so only the mean of many is a prediction. A state's shares are as the DFT code divides it among the atoms, and another division would give other shares.", "zero_of_the_shifts": "The blank only adds HfO₂ to HfO₂, which should shift nothing, yet its vacuum step lies 0.26 ± 0.05 V from that of the stack with no layer, for an unknown cause. So the zero of these shifts is unsure by about that much, and those from the blank were mostly more negative than the measured ones. This layer's mean shift is negative from the blank and positive from the stack with no layer, so the calculation doesn't show which way it moves a threshold.", "threshold_shift_of_all_cells_V": {"mean": -0.205, "standard_error": 0.072, "cells": 128, "mean_from_the_stack_with_no_layer": 0.06}, "r2SCAN": {"vacuum_step_hafnia_less_silica_eV": -0.248, "slab_gap_eV": 3.21, "highest_filled_state_shares": {"O": 0.96, "Si": 0.0, "Hf": 0.04, "Y": 0.0, "Ta": 0.0}, "lowest_empty_state_shares": {"O": 0.51, "Si": 0.47, "Hf": 0.0, "Y": 0.03, "Ta": 0.0}, "threshold_shift_V": -1.104, "largest_force_left_eV_per_angstrom": 0.101, "dopants": {"Ta": {"effective_coordination_number": 5.29, "oxygen_bond_angstrom": 1.949, "share_of_its_oxygens_on_Si": 0.18, "share_of_its_oxygens_on_Hf": 0.64}, "Y": {"effective_coordination_number": 4.98, "oxygen_bond_angstrom": 2.264, "share_of_its_oxygens_on_Si": 0.42, "share_of_its_oxygens_on_Hf": 0.62}}, "Si_O_Si_bridges": 40, "oxygens_on_one_Si": 15, "O_O_bonds": 0}, "structure_from_the_learned_potentials": {"cell_angstrom": [10.5, 10.5, 29.0], "elements": "O O O O Si O O Si O Si O Si O O O O O Si Si O O Si Si Si O Si O O O Si O O O Si Si O O O Si O Si O O Si O Si O O Si O O O O O Si O O O O O O Si O Si Si O O O Si O O Si O O Hf O O O O O Hf O Hf Hf O O O Hf Hf O Hf Hf O O Hf Hf O O O O O O O O O Hf O O Hf Hf O O O O O O O Hf O O O Hf Hf Hf O Hf Hf O O O Hf O O O Hf O O O Hf O Hf O Hf O O Y O Y Ta Y O O O O O Ta Y O O O Y Y O O O O", "tags": "1110101011001110101010100111111101010000011100000000000110011100111100011122121222121121222221111111221212212122121121211121112222122112211121221111111111111111111111", "positions_angstrom": [[2.57, 5.59, 11.516], [5.226, 6.707, 9.967], [10.277, 9.705, 12.252], [5.884, 2.443, 5.387], [1.103, 9.316, 11.404], [0.564, 1.267, 5.302], [6.316, 3.378, 10.942], [8.22, 1.629, 8.187], [3.823, 7.231, 13.156], [1.935, 5.355, 10.04], [4.979, 0.571, 7.152], [3.121, 4.092, 7.57], [7.026, 0.883, 11.857], [8.248, 6.808, 9.856], [1.558, 7.898, 11.971], [8.508, 2.124, 5.147], [9.73, 0.772, 14.263], [9.2, 8.319, 5.764], [1.662, 8.15, 8.899], [8.0, 7.351, 5.158], [5.666, 0.997, 9.692], [5.835, 0.018, 8.405], [6.697, 0.033, 13.17], [1.862, 1.843, 8.664], [3.276, 1.653, 5.518], [4.583, 7.738, 8.957], [8.158, 1.963, 9.751], [3.116, 4.858, 9.015], [0.464, 1.864, 9.553], [2.346, 6.7, 12.709], [9.637, 2.934, 11.894], [1.26, 6.64, 9.328], [7.012, 6.582, 7.435], [0.35, 2.874, 10.834], [3.934, 6.487, 6.057], [3.185, 8.449, 9.4], [9.583, 1.3, 7.384], [5.411, 6.386, 5.362], [4.66, 1.943, 6.337], [0.157, 7.94, 5.115], [6.974, 6.236, 5.834], [0.752, 9.157, 9.805], [3.011, 1.73, 9.806], [7.314, 4.936, 14.348], [1.915, 0.639, 7.573], [9.534, 1.0, 5.78], [1.792, 3.168, 7.702], [2.84, 7.321, 5.198], [8.152, 7.243, 8.395], [7.395, 0.229, 7.999], [2.162, 9.77, 5.312], [4.149, 7.168, 7.498], [7.429, 4.682, 5.516], [3.195, 5.057, 6.282], [1.643, 8.293, 5.695], [4.014, 1.779, 12.398], [5.905, 4.206, 14.694], [9.048, 9.944, 5.513], [7.467, 2.858, 7.429], [0.695, 4.333, 10.221], [1.529, 2.372, 11.853], [6.728, 1.874, 10.605], [4.41, 3.12, 7.426], [1.981, 0.748, 5.927], [2.812, 1.425, 11.432], [2.286, 10.394, 11.61], [5.679, 8.941, 8.687], [5.451, 9.493, 13.197], [7.337, 3.072, 5.821], [9.196, 7.953, 7.367], [1.437, 8.235, 7.292], [9.568, 9.724, 13.703], [3.902, 0.187, 18.642], [0.584, 8.43, 20.217], [2.247, 0.537, 23.457], [0.494, 6.935, 23.881], [8.681, 3.913, 14.437], [2.25, 9.784, 21.873], [7.523, 8.892, 20.155], [5.748, 9.791, 21.869], [9.246, 0.538, 23.455], [5.747, 7.264, 22.07], [9.527, 5.207, 19.674], [5.747, 0.541, 23.454], [7.174, 3.205, 20.242], [9.424, 0.744, 18.888], [5.747, 2.014, 22.064], [9.425, 9.403, 19.696], [7.498, 8.378, 22.353], [7.498, 4.495, 23.826], [5.747, 5.79, 23.458], [0.499, 3.123, 22.355], [3.998, 4.494, 23.83], [5.522, 3.965, 18.086], [6.411, 0.754, 16.285], [9.156, 4.379, 16.567], [3.261, 4.082, 15.669], [1.042, 5.949, 19.505], [9.513, 8.767, 17.846], [4.051, 3.172, 20.229], [0.497, 4.493, 23.826], [9.248, 7.259, 22.06], [4.483, 1.764, 16.452], [7.5, 6.938, 23.88], [3.879, 5.755, 19.587], [7.498, 3.127, 22.352], [2.247, 7.256, 22.067], [2.555, 3.15, 18.088], [3.996, 8.376, 22.357], [7.965, 2.095, 18.807], [7.498, 9.745, 23.828], [0.496, 9.743, 23.824], [0.474, 3.572, 20.266], [2.247, 2.006, 22.065], [6.254, 0.899, 18.6], [1.842, 8.917, 17.763], [3.995, 6.936, 23.885], [5.82, 4.907, 19.867], [9.248, 2.009, 22.066], [5.414, 7.142, 15.477], [10.213, 2.57, 16.088], [2.269, 4.338, 19.788], [3.997, 3.127, 22.355], [2.36, 7.532, 19.186], [0.65, 4.82, 16.333], [3.071, 10.164, 16.834], [2.247, 5.787, 23.459], [5.747, 4.542, 21.871], [3.996, 1.686, 23.881], [3.998, 9.744, 23.83], [4.414, 2.177, 18.458], [7.496, 1.688, 23.879], [9.245, 9.787, 21.87], [9.304, 6.067, 17.771], [5.561, 9.433, 19.52], [9.248, 4.536, 21.869], [0.497, 1.684, 23.884], [7.542, 5.835, 19.773], [10.186, 2.63, 13.817], [7.748, 5.742, 15.75], [9.247, 5.789, 23.452], [5.905, 8.15, 18.144], [0.498, 8.372, 22.352], [2.249, 4.535, 21.874], [7.785, 9.892, 16.339], [7.737, 7.701, 17.056], [2.766, 8.757, 15.213], [1.187, 7.208, 15.898], [4.524, 8.411, 14.488], [6.666, 5.489, 10.974], [1.559, 6.253, 14.023], [3.95, 8.416, 20.184], [1.696, 1.057, 16.533], [7.969, 9.561, 13.49], [10.176, 8.872, 14.952], [1.649, 3.14, 16.247], [4.516, 5.491, 16.678], [4.925, 9.805, 15.914], [2.77, 6.6, 17.347], [9.172, 3.672, 18.463], [9.931, 0.153, 16.582], [4.431, 2.699, 14.286], [6.344, 1.173, 14.317], [7.692, 2.292, 16.834], [1.624, 2.744, 14.374], [7.262, 5.746, 12.984]]}, "structure_after_r2SCAN": {"cell_angstrom": [10.5, 10.5, 29.0], "elements": "O O O O Si O O Si O Si O Si O O O O O Si Si O O Si Si Si O Si O O O Si O O O Si Si O O O Si O Si O O Si O Si O O Si O O O O O Si O O O O O O Si O Si Si O O O Si O O Si O O Hf O O O O O Hf O Hf Hf O O O Hf Hf O Hf Hf O O Hf Hf O O O O O O O O O Hf O O Hf Hf O O O O O O O Hf O O O Hf Hf Hf O Hf Hf O O O Hf O O O Hf O O O Hf O Hf O Hf O O Y O Y Ta Y O O O O O Ta Y O O O Y Y O O O O", "tags": "1110101011001110101010100111111101010000011100000000000110011100111100011122121222121121222221111111221212212122121121211121112222122112211121221111111111111111111111", "positions_angstrom": [[2.622, 5.612, 11.526], [5.232, 6.736, 9.961], [10.356, 9.676, 12.184], [5.884, 2.443, 5.387], [1.207, 9.366, 11.364], [0.564, 1.267, 5.302], [6.308, 3.413, 10.94], [8.22, 1.629, 8.187], [3.974, 7.229, 13.156], [1.996, 5.386, 10.045], [4.979, 0.571, 7.152], [3.121, 4.092, 7.57], [7.102, 0.903, 11.761], [8.27, 6.811, 9.853], [1.781, 7.982, 11.884], [8.508, 2.124, 5.147], [9.967, 0.867, 14.132], [9.2, 8.319, 5.764], [1.713, 8.189, 8.889], [8.0, 7.351, 5.158], [5.664, 1.032, 9.664], [5.835, 0.018, 8.405], [6.813, 0.112, 13.109], [1.862, 1.843, 8.664], [3.276, 1.653, 5.518], [4.606, 7.761, 8.94], [8.163, 2.02, 9.727], [3.15, 4.858, 9.008], [0.461, 1.875, 9.537], [2.474, 6.775, 12.693], [9.634, 3.029, 11.833], [1.342, 6.682, 9.339], [7.012, 6.582, 7.435], [0.335, 2.922, 10.78], [3.934, 6.487, 6.057], [3.237, 8.532, 9.35], [9.583, 1.3, 7.384], [5.411, 6.386, 5.362], [4.66, 1.943, 6.337], [0.157, 7.94, 5.115], [6.974, 6.236, 5.834], [0.822, 9.22, 9.775], [3.005, 1.804, 9.804], [7.548, 5.063, 14.253], [1.915, 0.639, 7.573], [9.534, 1.0, 5.78], [1.792, 3.168, 7.702], [2.84, 7.321, 5.198], [8.152, 7.243, 8.395], [7.395, 0.229, 7.999], [2.162, 9.77, 5.312], [4.149, 7.168, 7.498], [7.429, 4.682, 5.516], [3.195, 5.057, 6.282], [1.643, 8.293, 5.695], [4.057, 1.909, 12.335], [6.147, 4.33, 14.61], [9.048, 9.944, 5.513], [7.467, 2.858, 7.429], [0.754, 4.361, 10.176], [1.48, 2.401, 11.85], [6.73, 1.921, 10.569], [4.41, 3.12, 7.426], [1.981, 0.748, 5.927], [2.829, 1.516, 11.431], [2.342, 10.483, 11.611], [5.718, 8.938, 8.655], [5.566, 9.579, 13.102], [7.337, 3.072, 5.821], [9.196, 7.953, 7.367], [1.437, 8.235, 7.292], [9.699, 9.807, 13.648], [4.145, 0.377, 18.505], [0.844, 8.645, 20.074], [2.52, 0.77, 23.305], [0.768, 7.169, 23.729], [8.924, 4.066, 14.313], [2.524, 10.017, 21.721], [7.795, 9.107, 20.027], [6.021, 10.024, 21.717], [9.519, 0.772, 23.303], [6.02, 7.498, 21.918], [9.825, 5.415, 19.504], [6.02, 0.774, 23.302], [7.437, 3.409, 20.095], [9.651, 0.944, 18.726], [6.02, 2.248, 21.912], [9.682, 9.616, 19.559], [7.771, 8.611, 22.201], [7.771, 4.729, 23.674], [6.02, 6.024, 23.306], [0.772, 3.357, 22.203], [4.272, 4.728, 23.678], [5.801, 4.106, 17.946], [6.63, 0.906, 16.193], [9.42, 4.543, 16.412], [3.499, 4.249, 15.532], [1.319, 6.165, 19.368], [9.766, 8.95, 17.723], [4.318, 3.376, 20.086], [0.77, 4.727, 23.674], [9.521, 7.492, 21.908], [4.685, 1.913, 16.324], [7.773, 7.171, 23.728], [4.175, 5.94, 19.407], [7.771, 3.361, 22.2], [2.52, 7.49, 21.915], [2.827, 3.355, 17.948], [4.269, 8.609, 22.205], [8.204, 2.299, 18.647], [7.771, 9.979, 23.676], [0.769, 9.976, 23.672], [0.742, 3.799, 20.096], [2.52, 2.24, 21.913], [6.503, 1.087, 18.463], [2.081, 9.104, 17.663], [4.268, 7.17, 23.733], [6.107, 5.096, 19.71], [9.522, 2.243, 21.913], [5.642, 7.288, 15.414], [10.448, 2.725, 15.915], [2.545, 4.553, 19.642], [4.27, 3.36, 22.203], [2.622, 7.757, 19.072], [0.919, 4.945, 16.234], [3.304, 10.341, 16.71], [2.52, 6.02, 23.306], [6.02, 4.776, 21.719], [4.27, 1.92, 23.729], [4.272, 9.978, 23.678], [4.645, 2.364, 18.33], [7.769, 1.921, 23.726], [9.518, 10.02, 21.718], [9.662, 6.272, 17.568], [5.836, 9.644, 19.381], [9.521, 4.77, 21.717], [0.77, 1.918, 23.732], [7.825, 6.035, 19.554], [10.434, 2.73, 13.696], [7.991, 5.895, 15.628], [9.52, 6.023, 23.3], [6.197, 8.38, 18.007], [0.771, 8.606, 22.2], [2.523, 4.769, 21.722], [8.011, 10.066, 16.216], [8.002, 7.88, 16.899], [2.941, 8.9, 15.126], [1.314, 7.337, 15.9], [4.684, 8.503, 14.428], [6.69, 5.528, 10.966], [1.626, 6.404, 13.987], [4.226, 8.625, 20.035], [1.911, 1.219, 16.427], [8.097, 9.674, 13.45], [10.301, 8.967, 14.9], [1.903, 3.285, 16.117], [4.735, 5.637, 16.587], [5.137, 9.942, 15.797], [3.0, 6.779, 17.23], [9.406, 3.878, 18.306], [10.158, 0.319, 16.471], [4.639, 2.859, 14.177], [6.507, 1.291, 14.216], [7.929, 2.444, 16.679], [1.881, 2.882, 14.252], [7.442, 5.872, 12.888]]}, "run_times": ["melt and quench of 2 cells with the learned potential PET-MAD, 64 runs (166 atoms): 3,038 to 5,411 s each on 4 vCPUs (AMD EPYC).", "r²SCAN relaxation, 128 runs (166 atoms): 117 to 782 s each on 16 vCPUs (AMD EPYC, Intel Xeon).", "HSE06 single point, 4 runs (166 atoms): 373 to 841 s each on 16 vCPUs (AMD EPYC, Intel Xeon)."]}